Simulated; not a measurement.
{"formula": "Sr6GaN5", "space_group": "P6_3/mcm", "property": "relaxed structure and formation energy", "method": {"name": "r²SCAN", "program": "dft", "known_error": "On compounds other than oxides and halides in our tests, it missed measured formation enthalpies by 0.06 eV per atom and volumes by 1.6% on average. Its competing phases and elements may have used any of our builds. Put on one zero, their energies agreed within 0.13 meV per atom in nine of ten, but about one magnetic run in fifty ended in another state."}, "notes": ["A learned potential took the relaxation's first steps, and DFT finished it. No distortion of lower symmetry was looked for, except any that an order of spins or orbitals brings, so the crystal may be unstable against one.", "The hull is built from a list of measured and predicted phases of these elements, in the same method. Most of those were relaxed by a learned potential and then loosely by DFT, which in a few left the potential's cell as it was.", "A label such as N1 counts that element's sites, in the structure's order.", "The formation energy is relative to fcc Sr (ferromagnetic in r²SCAN, unlike the real metal; the moments lower that metal by about 8 meV per Sr atom), α-Ga and N₂ molecules.", "Our list of phases has no other structure of this formula, so none was compared."], "caution": "Some of these results are doubtful; see the notes after them.", "structure": {"cell": {"a": 6.671, "c": 12.989}, "sites": [["Sr", "12k", 0.4077, 0, 0.1241], ["Ga", "2a", 0, 0, 0.25], ["N", "4d", "1/3", "2/3", 0], ["N", "6g", 0.7161, 0, 0.25]], "relaxed_in": "r²SCAN", "before_relaxation": {"source": "a measured one from the Crystallography Open Database", "space_group": "P6_3/mcm", "cell": {"a": 6.667, "c": 13}, "sites": [["Sr", "12k", 0.4048, 0, 0.1237], ["Ga", "2a", 0, 0, 0.25], ["N", "4d", "1/3", "2/3", 0], ["N", "6g", 0.7157, 0, 0.25]]}}, "values": {"formation_energy_eV_per_atom": -0.763, "energy_above_hull_meV_per_atom": 0, "cohesive_energy_eV_per_atom": 3.89, "band_gap_eV": 0.53, "gap_is_direct": true, "least_direct_gap_eV": 0.53, "density_g_per_cm3": 4.41, "volume_Å3_per_atom": 20.86, "magnetic_order": "none", "dimensions_of_bonding": 3, "is_polar": false, "nearest_neighbours_Å": {"Ga–N": 1.89, "Sr–N": 2.59}, "neighbours": {"Sr": "5 N (2 at 2.59, 1 at 2.63 and 2 at 2.92 Å) [SrN₅ square pyramid]", "Ga": "3 N at 1.89 Å [GaN₃ trigonal plane]", "N1": "6 Sr at 2.59 Å", "N2": "1 Ga at 1.89 Å and 6 Sr (2 at 2.63 and 4 at 2.92 Å)"}, "shortest_distances_of_other_pairs_Å": {"Sr–Ga": 3.17, "Sr–Sr": 3.27}, "lowest_mixture_of_other_formulas": [{"formula": "Sr3GaN3", "space_group": "P6_3/m", "share_of_atoms": 0.583, "formation_energy_eV_per_atom": -0.805, "structure_is_from": "the Materials Project"}, {"formula": "Sr2N", "space_group": "R-3m", "share_of_atoms": 0.25, "formation_energy_eV_per_atom": -0.683, "structure_is_from": "the Materials Project"}, {"formula": "SrN", "space_group": "C2/m", "share_of_atoms": 0.167, "formation_energy_eV_per_atom": -0.679, "structure_is_from": "the Materials Project"}], "energy_above_that_mixture_meV_per_atom": -10}, "measured": ["Measured at 173 K: a = 6.667 Å and c = 13.000 Å (Park et al., Inorganic Chemistry, 2003; COD 4313276). The relaxed volume is the same. In the measured cell, the relaxed fractional coordinates put every atom within 0.02 Å of its measured place.", "Measured: volume 20.85 Å³/atom (173 K, diffraction)."], "notes_on_the_results": {"notes": ["With a gap as narrow as this crystal's, r²SCAN can put the wrong valley lowest, as it does in Ge.", "Through its 5 N, Sr shares a face with 1 Sr, edges with 5 Sr and 1 Ga, and corners with 12 Sr (Sr–N–Sr 108 to 161°) and 1 Ga. Through its 3 N, Ga shares edges with 6 Sr, and corners with 6 Sr.", "The relaxed crystal is itself among the listed phases, one from the Materials Project, and the Materials Project or the COD lists a sample in its space group.", "No moments survive from a start with parallel spins.", "The band gap is direct, at Γ.", "At its size, the gap in r²SCAN is typically 20 to 40% too narrow, by our tests, and can be under half the real one."]}, "run_times": {"relaxation_and_ground_state": ["r²SCAN single point, 2 runs (24 atoms): 20 s (108 k-points) and 24 s (32 k-points, spin-polarised) on 4 vCPUs (AMD EPYC).", "r²SCAN relaxation (24 atoms, 75 k-points, 4 steps): 11 s on 16 vCPUs (AMD EPYC).", "r²SCAN single point with band energies (24 atoms, 75 k-points, bands at 48 k-points): 15 s on 16 vCPUs (AMD EPYC).", "r²SCAN single point with band energies (24 atoms, 75 k-points, bands at 3 k-points): 17 s on 4 vCPUs (AMD EPYC).", "Together these used 11 vCPU-minutes."]}}